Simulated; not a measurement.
{"formula": "LaPd3Ge2", "space_group": "P6_3/mmc", "property": "electric field gradients and quadrupole couplings", "method": {"name": "r²SCAN", "program": "our DFT code", "known_error": "In our tests on 74 crystals, 83 quadrupole couplings of various elements lay typically 10% from the measured ones, and within 25% four times in five, though small ones can be far off."}, "notes": ["The gradients are for atoms at rest. Vzz is the tensor's principal value of largest size. A coupling is the size of eQVzz/h, for the isotope's tabulated quadrupole moment Q (Stone, IAEA, INDC(NDS)-0833, 2021). A site's number counts its element's sites in the structure's order."], "caution": "Some of these results are doubtful; see the notes after them.", "values": {"sites": {"La": {"Vzz_1e21_V_per_m2": -3.29, "asymmetry": 0.0, "Vzz_axis": "along c (towards a neighbouring Pd)", "isotope": "139La", "quadrupole_coupling_size_MHz": 16.4, "highest_NQR_line_MHz": 3.51}, "Pd1": {"Vzz_1e21_V_per_m2": 6.36, "asymmetry": 0.0, "isotope": "105Pd", "quadrupole_coupling_size_MHz": 101, "highest_NQR_line_MHz": 30.4}, "Pd2": {"Vzz_1e21_V_per_m2": 2.43, "asymmetry": 0.0, "isotope": "105Pd", "quadrupole_coupling_size_MHz": 38.8, "highest_NQR_line_MHz": 11.6}, "Ge": {"Vzz_1e21_V_per_m2": 2.01, "asymmetry": 0.0, "isotope": "73Ge", "quadrupole_coupling_size_MHz": 9.51, "highest_NQR_line_MHz": 1.58}}}, "structure": {"cell": {"a": 4.342, "c": 13.773}, "sites": [["La", "2b", 0, 0, 0.25], ["Pd", "2a", 0, 0, 0], ["Pd", "4f", "1/3", "2/3", 0.084], ["Ge", "4f", "1/3", "2/3", 0.6053]], "relaxed_in": "r²SCAN", "starting_structure": "a calculated one from the Alexandria database"}, "ground_state": {"method": "r²SCAN", "program": "our DFT code", "energy_above_hull_meV_per_atom": 60, "magnetic_order": "none"}, "notes_on_the_results": {"notes": ["The gradient at Pd1 and Pd2 is what is left of large parts that cancel. In our repeats of gradients over 0.3 × 10²¹ V/m² that passed our other checks, our DFT code's and VASP's sizes differed by over a quarter at 3 of 36 sites of Pd and 12 of 55 of Pt.", "At Pd1, Pd2 and Ge, a coarser mesh of k-points may change the gradient by up to a quarter, or by 0.04 × 10²¹ V/m² where it is small.", "The remaining notes are on the crystal's structure and ground state.", "The crystal lies 60 meV per atom above another structure of this formula, one from Alexandria in space group C2/m."]}, "run_times": {"this_property": ["Our DFT code, r²SCAN single point with electric field gradients (12 atoms, 1,125 k-points): 17 s on 16 vCPUs (Intel Xeon).", "Our DFT code, r²SCAN single point with electric field gradients (12 atoms, 576 k-points): 52 s on 4 vCPUs (Intel Xeon).", "Together these used 8.0 vCPU-minutes."]}}